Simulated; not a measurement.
{"material": "GaN with Sc on 16.7% of the cation sites, as a (0001) film at -2% biaxial strain", "series": ["GaN with n Sc on cation sites, in a cell of 48 formula units, as a film at -2% strain: the number n changes", "GaN with 8 Sc on cation sites, in a cell of 48 formula units, as a film: the strain changes", "GaN with 8 X on cation sites, in a cell of 48 formula units, as a film at -2% strain: the element X changes"], "method": "Plane-wave PAW DFT in our DFT code, with static nuclei, in a neutral periodic cell of 48 formula units, Ga40Sc8N48. Structures were searched with the learned potential PET-MAD, which also proposed the steps, and relaxed on r²SCAN+rVV10's forces at the k-point (¼, ¼, ¼). Values in r²SCAN, PBEsol and LDA are each relaxed again in that functional, on its own lattice, and HSE06's are single points on the r²SCAN+rVV10 structures. Energies, gaps and charges are taken on four k-points that include Γ, after a search for lower electronic states, which also tries spin in the main method, and in the others if the gap is narrow. A gap is between the last filled and the first empty level there, a defect's included. The smooth cutoff is centred at 570 eV, or 510 eV in HSE06. The film is a bulk cell with no surfaces, whose plane is held at this strain from the same composition's stress-free wurtzite phase (positive is tensile). Its height is free. The cations are in one fixed quasi-random arrangement. Coordinations are Hoppe's effective ones, with their weighted bond lengths. The dopants' and vacancies' sites aren't searched again in the reversed state, so it can differ in energy. Uniform reversal is a climbing elastic band on which the columns of atoms along c are held in step. The atoms are otherwise free. A barrier is its top over the starting state. That top wasn't tested for a second unstable direction, so a lower way may lie beside it. The polarisation is half the charge that a reversal moves along c, by Berry phases. Those phases, and the images' and the reversed state's energies, are at (¼, ¼, ¼). The steepest slope is the field along c at which the band's own path would run downhill throughout. Nothing is relaxed in a field, so it only estimates the intrinsic coercive field. Real films switch by nuclei and moving walls, at lower fields. The free path holds no atoms, and its barrier depends on the cell's size. It was searched with PET-MAD, on which its way between the saddles rests. The other methods have only the saddle that is highest in the main one.", "known_errors": ["The checks against measurements give mean differences, for r²SCAN+rVV10 unless another method is named. Our marks were set beforehand. A value's is in brackets, and changes between compositions or stresses have to be within 50% of their size, with 80% going the right way.", "The polarisation, against the remanent one of AlScN, AlBN, AlYN, AlGdN, GaScN and ZnMgO films: 7% off on 15 values (mark 10%); the changes are 37% off; 6 of 6 go the right way. This met our marks.", "The steepest slope of a uniform reversal's energy against its polarisation, in stress-free cells, against alloy films' coercive fields: 4.0 times as large on 9 values (mark 50%). This missed our marks. In clamped AlScN it's 6 times. Films switch by nuclei and moving walls.", "That slope's relative changes, against those of coercive fields: the changes are 39% off; 12 of 14 go the right way. This met our marks.", "Barriers have no measured values. Other dopants weren't checked, nor the effects of vacancies.", "VASP's r²SCAN+rVV10 differs by 1% on 6 barriers (of 228 meV per formula unit on average).", "In undoped crystals, on 24 barriers (of 409 meV per formula unit on average), the differences from the RPA are 3% for r²SCAN+rVV10, 4% for r²SCAN, 8% for PBEsol, 4% for LDA and 2% for HSE06.", "The free path is searched twice, the second time harder, and the lower sound one is kept. ", "Our DFT code warns that the Berry phases' mesh is coarse, but 2×2×4 k-points changed 7 polarisations by 0.2% at most.", "Another quasi-random arrangement of the dopants changed 12 uniform barriers by 4% on average, and 19 meV per formula unit at most."], "starting_state": {"r²SCAN+rVV10": {"a_A": 3.17, "c_A": 5.272, "c_over_a": 1.663, "mean_u": 0.3738, "least_and_most_buckling_of_a_column_A": [0.54, 0.71], "volume_per_cation_site_A3": 22.94, "by_element": {"Ga": {"coordination": 4.0, "bond_A": 1.935, "bader_charge_e": 1.66}, "Sc": {"coordination": 4.0, "bond_A": 2.051, "bader_charge_e": 1.89}, "N": {"coordination": 3.9, "bond_A": 1.949, "bader_charge_e": -1.7}}, "mean_stress_in_the_plane_GPa": -8.0}, "gap_eV": {"r²SCAN+rVV10": 2.86, "HSE06": 3.73}}, "uniform_reversal": {"by the layered hexagonal structure": {"motion": "Each buckled layer flattens, and buckles the other way.", "barrier_meV_per_formula_unit": {"r²SCAN+rVV10": 567.0, "r²SCAN": 550.9, "PBEsol": 537.3, "LDA": 565.8, "HSE06": 560.3}, "polarisation_uC_per_cm2": {"r²SCAN+rVV10": 135.2, "r²SCAN": 134.4, "PBEsol": 135.0, "LDA": 137.8}, "steepest_slope_as_a_field_there_and_back_MV_per_cm": {"r²SCAN+rVV10": [43.2, 44.1], "r²SCAN": [44.3, 43.9], "PBEsol": [41.1, 42.1], "LDA": [44.0, 44.9]}, "reversed_state's_energy_meV_per_formula_unit": {"r²SCAN+rVV10": 0.6, "r²SCAN": 0.6, "PBEsol": 0.5, "LDA": 0.5}, "r²SCAN+rVV10": {"anions'_mean_travel_against_the_cations_A": 1.331, "effective_charge_of_an_anion_over_that_travel_e": -2.91, "images": {"charge_switched_uC_per_cm2": [0.0, 1.2, 7.6, 26.5, 56.3, 94.0, 135.4, 176.0, 212.2, 242.4, 263.0, 269.3, 270.3], "energy_meV_per_formula_unit": [0.0, 3.7, 30.5, 125.4, 308.7, 492.7, 567.4, 495.1, 319.4, 131.5, 26.9, 3.5, 0.6], "largest_force_left_eV_per_A": 0.03}}, "top": {"r²SCAN+rVV10": {"a_A": 3.17, "c_A": 5.307, "c_over_a": 1.674, "mean_u": 0.4992, "least_and_most_buckling_of_a_column_A": [0.0, 0.01], "volume_per_cation_site_A3": 23.1, "by_element": {"Ga": {"coordination": 3.1, "bond_A": 1.824, "bader_charge_e": 1.67}, "Sc": {"coordination": 4.0, "bond_A": 2.027, "bader_charge_e": 1.89}, "N": {"coordination": 3.0, "bond_A": 1.845, "bader_charge_e": -1.71}}, "mean_stress_in_the_plane_GPa": -26.3}, "gap_eV": {"r²SCAN+rVV10": 2.62, "HSE06": 3.42}}}}, "lowest_free_path_found": {"search": "PET-MAD relaxed 10 paths, towards 1 reversed state. The one that was kept, by its r²SCAN+rVV10 top, began as the route by the layered hexagonal structure, taken by single columns. It has 21 high summits in PET-MAD, of which r²SCAN+rVV10 refined 1.", "barrier_meV_per_formula_unit": {"r²SCAN+rVV10": 115.5, "r²SCAN": 108.6, "PBEsol": 106.9, "LDA": 114.7, "HSE06": 105.8}, "r²SCAN+rVV10": {"barrier_eV_per_cell": 5.54, "barrier_over_the_lowest_uniform_one": 0.2, "columns_at_the_top": {"under a fifth of the way": 16, "on their way": 1, "over four fifths of the way": 7}}, "top": {"r²SCAN+rVV10": {"a_A": 3.17, "c_A": 5.388, "c_over_a": 1.699, "mean_u": 0.4504, "least_and_most_buckling_of_a_column_A": [-0.73, 0.75], "volume_per_cation_site_A3": 23.45, "by_element": {"Ga": {"coordination": 3.9, "bond_A": 1.926, "bader_charge_e": 1.66}, "Sc": {"coordination": 4.0, "bond_A": 2.043, "bader_charge_e": 1.89}, "N": {"coordination": 3.9, "bond_A": 1.941, "bader_charge_e": -1.7}}, "mean_stress_in_the_plane_GPa": -9.6}, "gap_eV": {"r²SCAN+rVV10": 2.56, "HSE06": 3.41}}}, "changes": {"from": "GaN with Sc on 16.7% of the cation sites, as a (0001) film at 0% biaxial strain", "the barrier to uniform reversal by the layered hexagonal structure, in meV per formula unit": {"r²SCAN+rVV10": 118.0, "r²SCAN": 105.0, "PBEsol": 112.4, "LDA": 122.2, "HSE06": 106.9, "methods_agree_on_the_sign": "yes"}, "the barrier on the lowest free path found, in meV per formula unit": {"r²SCAN+rVV10": 10.9, "r²SCAN": 9.7, "PBEsol": 9.4, "LDA": 10.6, "HSE06": 9.1, "methods_agree_on_the_sign": "yes"}, "the polarisation that reverses by the layered hexagonal structure, in μC/cm²": {"r²SCAN+rVV10": 9.0, "r²SCAN": 8.7, "PBEsol": 8.9, "LDA": 9.3, "methods_agree_on_the_sign": "yes"}}, "r²SCAN+rVV10_structure_at_the_top_by_the_layered_hexagonal_structure": {"cell_A": [[9.511, 0.0, 0.0], [0.0, 10.982, 0.0], [0.0, 0.0, 10.614]], "fractional_positions": {"Ga": "0.0037 0.0001 0.9675; 0.1674 0.2482 0.9623; 0.0035 0.1645 0.2110; 0.1703 0.4109 0.2566; 0.9899 0.0004 0.4671; 0.1575 0.2449 0.4808; 0.9928 0.1711 0.7267; 0.1599 0.4142 0.6844; 0.0075 0.4995 0.9804; 0.1605 0.7536 0.9511; 0.0094 0.6731 0.2241; 0.1674 0.9217 0.2288; 0.9934 0.5018 0.4521; 0.1629 0.7509 0.4807; 0.9943 0.6670 0.7033; 0.1600 0.9219 0.7117; 0.3288 0.0024 0.9712; 0.4934 0.2515 0.9442; 0.3319 0.1694 0.2502; 0.4973 0.4025 0.2277; 0.5101 0.2484 0.5014; 0.3280 0.1624 0.7015; 0.3312 0.4904 0.9677; 0.4994 0.7484 0.9635; 0.4958 0.9244 0.2174; 0.5056 0.7500 0.4750; 0.5014 0.9194 0.7288; 0.8370 0.2560 0.9862; 0.6618 0.1626 0.1919; 0.6725 0.0006 0.4690; 0.8295 0.2471 0.4444; 0.6741 0.1653 0.7440; 0.8374 0.4205 0.7209; 0.6657 0.4999 0.9798; 0.8381 0.7425 0.9809; 0.8373 0.9181 0.1989; 0.6733 0.4999 0.4615; 0.8334 0.7526 0.4373; 0.6776 0.6736 0.7199; 0.8355 0.9164 0.7241", "Sc": "0.3369 0.9959 0.4786; 0.5093 0.4187 0.7196; 0.3261 0.6576 0.1909; 0.3397 0.5005 0.4764; 0.3303 0.6648 0.7414; 0.6665 0.9970 0.9668; 0.8356 0.4177 0.2110; 0.6589 0.6694 0.2142", "N": "0.0051 0.0018 0.1996; 0.1654 0.2481 0.2275; 0.9925 0.1641 0.4750; 0.1525 0.4113 0.4707; 0.9949 0.0054 0.7342; 0.1635 0.2489 0.7148; 0.9981 0.1684 0.9619; 0.1677 0.4124 0.9698; 0.0192 0.5081 0.2218; 0.1640 0.7622 0.1981; 0.9983 0.6666 0.4689; 0.1495 0.9150 0.4872; 0.0006 0.5013 0.7098; 0.1536 0.7563 0.7329; 0.0003 0.6621 0.9577; 0.1690 0.9192 0.9526; 0.3327 0.0024 0.2578; 0.4981 0.2410 0.2174; 0.3354 0.1801 0.4772; 0.5231 0.4137 0.5091; 0.3321 0.9963 0.6912; 0.4993 0.2354 0.7270; 0.3324 0.1661 0.9735; 0.4989 0.4195 0.9369; 0.3402 0.4872 0.2615; 0.4860 0.7638 0.1994; 0.3336 0.6811 0.4686; 0.5196 0.9112 0.5006; 0.3257 0.4960 0.6820; 0.5120 0.7512 0.7382; 0.3289 0.6590 0.9634; 0.4842 0.9130 0.9448; 0.6636 0.9963 0.1847; 0.8317 0.2369 0.2171; 0.6671 0.1632 0.4666; 0.8321 0.4146 0.4327; 0.6727 0.9992 0.7504; 0.8293 0.2568 0.7127; 0.6669 0.1803 0.9683; 0.8390 0.4214 0.9985; 0.6478 0.4914 0.1878; 0.8434 0.7530 0.2334; 0.6652 0.6633 0.4379; 0.8307 0.9191 0.4350; 0.6856 0.5133 0.7523; 0.8348 0.7573 0.6839; 0.6670 0.6694 0.9953; 0.8459 0.9068 0.9871"}}, "run_times": ["one route's r²SCAN+rVV10 relaxations and elastic bands in our DFT code, with starts and steps from PET-MAD (96 atoms): 724 s on 8 vCPUs (AMD EPYC).", "a search for paths with PET-MAD, and its r²SCAN+rVV10 saddles in our DFT code, 2 runs (96 atoms): 1,801 to 5,704 s each on 16 vCPUs (AMD EPYC, Intel Xeon).", "r²SCAN+rVV10 single points in our DFT code, with a search for lower electronic states and Bader charges (96 atoms): 635 s on 8 vCPUs (AMD EPYC).", "the phases, bands and saddle relaxed again in r²SCAN, in our DFT code, with steps from PET-MAD (96 atoms): 1,202 s on 8 vCPUs (AMD EPYC).", "r²SCAN single points in our DFT code, with a search for lower electronic states (96 atoms): 304 s on 8 vCPUs (AMD EPYC).", "the phases, bands and saddle relaxed again in PBEsol, in our DFT code, with steps from PET-MAD (96 atoms): 795 s on 8 vCPUs (Intel Xeon).", "PBEsol single points in our DFT code, with a search for lower electronic states (96 atoms): 187 s on 8 vCPUs (Intel Xeon).", "the phases, bands and saddle relaxed again in LDA, in our DFT code, with steps from PET-MAD (96 atoms): 724 s on 8 vCPUs (Intel Xeon).", "LDA single points in our DFT code, with a search for lower electronic states (96 atoms): 148 s on 8 vCPUs (Intel Xeon).", "HSE06 single points in our DFT code, with a search for lower electronic states (96 atoms): 867 s on 16 vCPUs (AMD EPYC).", "r²SCAN+rVV10 single points in our DFT code, with a search for lower electronic states and Berry phases (96 atoms): 1,722 s on 16 vCPUs (Intel Xeon).", "r²SCAN single points in our DFT code, with a search for lower electronic states and Berry phases (96 atoms): 387 s on 8 vCPUs (AMD EPYC).", "PBEsol single points in our DFT code, with a search for lower electronic states and Berry phases (96 atoms): 313 s on 8 vCPUs (Intel Xeon).", "LDA single points in our DFT code, with a search for lower electronic states and Berry phases (96 atoms): 263 s on 8 vCPUs (Intel Xeon)."]}